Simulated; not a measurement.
{"formula": "GaAl4P5", "space_group": "Imm2", "property": "point defect", "of": {"defect": "P on Al's site", "site": ["Al", "4d", 0, 0.4002, 0]}, "method": {"name": "r²SCAN supercell at one k-point, searched from several starting structures in PBEsol, corrected for its size, and set against HSE06's band edges", "program": "VASP 6.6.1, with our DFT code for the band edges and the permittivity, and pydefect 0.10.1 for the correction", "known_error": "This sort of defect wasn't checked systematically, but donors' levels deeper than 0.1 eV were 0.4 eV from measured ones on average, and anion vacancies' 0.6 eV; formation energies were 0.5 eV off for Schottky and Frenkel pairs, nearly all in halides, and a like calculation of neutral oxygen vacancies was 0.8 eV off."}, "notes": ["The remaining notes are on the crystal's structure and ground state.", "The gap in r²SCAN is typically 20 to 30% too narrow, by our tests."], "caution": "Some of these results are doubtful; see the notes after them.", "structure": {"cell": {"a": 3.873, "b": 19.354, "c": 5.471}, "sites": [["Ga", "2a", 0, 0, 0], ["Al", "4d", 0, 0.1998, 0.0002], ["Al", "4d", 0, 0.4002, 0], ["P", "2b", 0, 0.5, 0.7497], ["P", "4d", 0, 0.0999, 0.7497], ["P", "4d", 0, 0.3, 0.7502]], "relaxed_in": "r²SCAN", "starting_structure": "a guess, made by putting other elements into another crystal's structure, and relaxing or resizing it with learned potentials"}, "values": {"host_band_gap_eV": 2.27, "stable_charges": [2, 1, 0, -1], "transition_levels": [{"charges": "+2/+1", "above_valence_band_eV": 1.27, "below_conduction_band_eV": 1.0}, {"charges": "+1/0", "above_valence_band_eV": 1.55, "below_conduction_band_eV": 0.72}, {"charges": "0/-1", "above_valence_band_eV": 2.24, "below_conduction_band_eV": 0.04}], "formation_energy_with_fermi_level_at_valence_band_top_eV": {"+2": -0.8, "+1": 0.47, "0": 2.03, "-1": 4.26, "-2": 7.04}, "formation_energy_with_fermi_level_in_mid_gap_eV": 1.47, "growth_for_these_energies": {"favours_the_defect": "most", "chemical_potentials_from_elements_at_0_K_eV": {"P": 0.0, "Al": -1.49}, "in_equilibrium_with": ["elemental P", "solid GaP from the Materials Project"]}, "opposite_growth": {"chemical_potentials_from_elements_at_0_K_eV": {"P": -1.05, "Al": -0.44}, "in_equilibrium_with": ["elemental Ga", "solid AlP from the Materials Project"], "adds_to_formation_energy_eV": 2.1}, "unpaired_electrons": {"+2": 0, "+1": 1, "0": 0, "-1": 1}, "capture_of_a_carrier": {"charge_before": 1, "captures": "hole", "zero_phonon_line_eV": 1.27, "relaxation_energy_eV": 0.25, "mean_phonon_energy_meV": 40, "huang_rhys_factor": 6.4, "classical_barrier_to_nonradiative_capture_eV": 1.03, "emission_peak_if_radiative_eV": 1.02, "emission_width_at_300_K_eV": 0.29}}, "ground_state": {"method": "r²SCAN", "program": "our DFT code", "energy_above_hull_meV_per_atom": 2, "magnetic_order": "none"}, "notes_on_the_results": {"notes": ["Charges from +2 to −2 were calculated, in a supercell of 50 atoms whose images lie 9.5 Å apart. There, at one mean-value k-point, away from Γ, VASP relaxed 17 defect structures with PBEsol, and then, with r²SCAN, the best at each charge that the defect held. A relaxation stops, often at its first step in the second functional, once it is predicted to gain under 4 meV more in the first or 8 meV in the second, and that gain is counted. One that runs out of steps may have up to 50 meV left. The size correction (after Kumagai and Oba) uses a static permittivity of 9.9. Of two sites it is on the one that is lowest at a charge of +2, by 0.06 eV in PBEsol. Its other charges were started only there, and on another site its levels may differ.", "Aligned by the mean electrostatic potential, HSE06's valence-band top lies 0.31 eV below r²SCAN's, and its conduction-band bottom 0.05 eV above r²SCAN's, whose gap is 1.91 eV with the supercell's settings. Unless it is said below, a deep level stays put while those edges move, so its depth changes by that edge's shift.", "At a charge of +2, it has 4 P at 2.24 Å, where Al had 4 P at 2.37 Å. At a charge of +1, with one unpaired electron and 84% of the atoms' spin on five P, it has 4 P at 2.31 to 2.35 Å, where Al had 4 P at 2.37 Å. At a charge of 0, it has 3 P at 2.23 Å, where Al had 4 P at 2.37 Å (of which 1 P is now 3.52 Å away), and lies 1.2 Å off the site. At a charge of −1, with one unpaired electron and 73% of the atoms' spin on three P, it has 3 P at 2.28 to 2.33 Å, where Al had 4 P at 2.37 Å (of which 1 P is now 3.30 Å away), and lies 1.0 Å off the site.", "These energies put the crystal 2 meV per atom above its competing phases of other formulas, which is within the functional's error, so it is taken as level with them, which narrows the chemical potentials' range or fixes them.", "At a charge of +1 the defect can capture a hole from the valence-band top, which frees 1.27 eV. The atoms then move, by 1.3 amu^½ Å in mass-weighted distance, and give 0.25 eV to phonons, so the emission peaks at 1.02 eV. Of that relaxation, 0.05 eV is the correction for the cell's size, mostly for the ions' polarisation beyond it. The motion and its forces are only those within the cell. By the forces that set off that motion, the phonons' mean energy is 40 meV, and so the Huang–Rhys factor is 6.4. That makes the band 0.24 eV wide at half its height in the cold, and 0.29 eV at 300 K. The two states' parabolas cross 1.0 eV up, which is the classical barrier to capture without light. Any error in HSE06's gap passes into these energies. Stiff modes rule the phonons' mean energy, so the Huang–Rhys factor is a lower bound. In our tests in GaN, this method's emission peaks were 0.15 to 0.9 eV too low.", "With the Fermi level less than 0.40 eV above the valence-band top its energy is below zero, so it would form until it had pushed the Fermi level back.", "At a charge of −2, where it isn't stable, the last carriers may be the band's own, which only so small a cell holds near the defect. The level (0/−1) lies inside r²SCAN's own conduction band, and would leave the gap if it moved with that edge to HSE06's. The level (0/−1) lies so near the conduction-band bottom that the charge −1 may not be stable. Only the nearest neighbours are listed, so longer bonds may be left out."]}, "run_times": {"this_property": ["Our DFT code, r²SCAN single point (10 atoms, 48 k-points): 7 s on 4 vCPUs (AMD EPYC).", "Our DFT code, HSE06 single point with band energies (10 atoms, 64 k-points, bands at 2 k-points): 63 s on 16 vCPUs (AMD EPYC).", "Our DFT code, r²SCAN single point with band energies (10 atoms, 144 k-points, bands at 4 k-points): 11 s on 4 vCPUs (AMD EPYC).", "Our DFT code, r²SCAN DFPT Γ-point phonons, permittivity and Born charges with their ground state (10 atoms, 80 k-points, further k-points of its own for the field's response): 35 s on 16 vCPUs (AMD EPYC).", "pydefect, finite-size charge corrections, 19 runs: 2 s each on 4 vCPUs (Intel Xeon), summing to 38 s.", "Its runs, timed or not, include those on the perfect crystal, and any on an element, but not those behind its hull of competing phases."]}}